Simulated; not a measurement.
{"formula": "Pt2MnGa", "space_group": "I4/mmm", "property": "magnetic ground state among collinear orders", "method": {"name": "r²SCAN", "program": "dft", "known_error": "On metals of V to Ni other than oxides and halides in our tests, it told rightly whether a magnet has a net moment or is an antiferromagnet in 82 of 96, made strong magnets' net moments 14% too large on average, and gave moments to 13 of 22 that have no magnetic order. Its competing phases and elements may have used any of our builds. Put on one zero, their energies agreed within 0.13 meV per atom in nine of ten, but about one magnetic run in fifty ended in another state."}, "notes": ["The moments are spins alone, and a site's is that within a sphere whose radius is about 0.4 of its atom's shortest bond.", "The values with spin–orbit coupling rest on a further run, with no atom moved and the spins started along c. All the others leave it out.", "Moments that are too large can reverse the polarisation's sign, as they do in iron.", "In our tests r²SCAN made most magnetic metals' net moments too large, a few by over half. A weak moment can be several times too large, and even a large one may not be real."], "caution": "Some of these results are doubtful; see the notes after them.", "structure": {"cell": {"a": 4.01, "c": 7.286}, "sites": [["Pt", "4d", 0, 0.5, 0.25], ["Mn", "2a", 0, 0, 0], ["Ga", "2b", 0, 0, 0.5]], "relaxed_in": "r²SCAN", "starting_structure": "a calculated one from the Open Quantum Materials Database"}, "values": {"magnetic_order": "ferromagnetic", "kind_of_order_is_decided_in_this_method": true, "net_moment_μB_per_formula_unit": 4.36, "magnetisation_T": 0.87, "site_moments_μB": {"Pt": 0.19, "Mn": 3.99, "Ga": -0.04}, "spin_polarisation_at_fermi_level_percent": -18, "with_spin_orbit": {"sizes_of_spin_moments_μB": {"Pt": 0.19, "Mn": 3.98}, "net_spin_moment_μB_per_formula_unit": 4.33}, "without_it_on_the_same_k_points": {"sizes_of_spin_moments_μB": {"Pt": 0.19, "Mn": 3.99}, "net_spin_moment_μB_per_formula_unit": 4.35}, "list_of_orders": [{"order": "parallel spins", "energy_meV_per_magnetic_atom": 0}, {"order": "spins opposed in half of the Mn–Mn pairs at 4.01 Å, 1/4 at 4.62 Å and none at 7.30 Å", "energy_meV_per_magnetic_atom": 33}, {"order": "spins opposed in all of the Mn–Mn pairs at 4.01 Å, half at 4.62 Å and all at 7.30 Å", "energy_meV_per_magnetic_atom": 48}, {"order": "spins opposed in all of the Mn–Mn pairs at 4.01 Å, half at 4.62 Å and none at 7.30 Å", "energy_meV_per_magnetic_atom": 49}]}, "ground_state": {"method": "r²SCAN", "program": "dft", "energy_above_hull_meV_per_atom": 31}, "notes_on_the_results": {"notes": ["By their coarse meshes of k-points, the list's energies can be several meV off.", "The polarisation is averaged over about 0.1 eV, and is negative since it favours the minority spin.", "Learned potentials relaxed some other structures of this formula and put them higher, and DFT didn't calculate them, so one may still be lower.", "This is the lowest state found from seven collinear starts. The list's distances and energies, per Mn, are from rougher runs with fewer k-points, on the structure relaxed from parallel spins. With the two compared states relaxed and with the full k-points, the best other state of short period (spins opposed in all of the pairs at 4.01 Å, half at 4.62 Å and none at 7.30 Å) lies 51 meV per Mn higher. An order that turns over less often, as with two layers up and two down, or unevenly, as with one spin in four, lies closer to parallel spins, at +33 meV per Mn in the rougher runs, but isn't counted as the best other state. The list leaves out further states, from +62 up."]}}